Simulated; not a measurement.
{"formula": "Co", "space_group": "P4_132", "property": "magnetic moments under pressure", "method": {"name": "r²SCAN, from cells of slightly less and more volume with the shape and atoms relaxed, at 0 K", "program": "dft", "known_error": "In our tests of r²SCAN on three strongly magnetic metals, the net moment's fall with pressure was within 12% of the measured one in two of them, but three times too small in YFe₂, and in 29 crystals whose d ln m/d ln V was 1 or more, another meta-GGA found no magnetic order in half, and typically differed by a factor of two in the rest."}, "notes": ["The remaining notes are on the crystal's structure and ground state.", "r²SCAN can give a metal moments that are too large, or that the real one lacks, and can choose the wrong order."], "caution": "The crystal's structure or ground state is in some doubt; see the notes after the results.", "structure": {"cell": {"a": 6.02}, "sites": [["Co", "8c", 0.0558, 0.0558, 0.0558], ["Co", "12d", 0.125, 0.1991, 0.4491]], "relaxed_in": "r²SCAN", "starting_structure": "a calculated one from the Materials Cloud three-dimensional crystals database, as copied in the data set Massive Atomic Diversity"}, "values": {"log_moment_slope_with_log_volume": 0.49, "hydrostatic_bulk_modulus_GPa": 215}, "measured": ["Measured on Co (P63/mmc): bulk modulus 187 GPa (polycrystal, 298 K).", "Measured on Co (hexagonal, P63/mmc): bulk modulus 190.3 GPa (single crystal, 298 K, adiabatic, from single-crystal elastic constants, Voigt average).", "Measured on Co (hcp, P63/mmc): bulk modulus 191.4 GPa."], "ground_state": {"method": "r²SCAN", "program": "dft", "energy_above_hull_meV_per_atom": 60, "magnetic_order": "ferromagnetic"}, "notes_on_the_results": {"notes": ["With 2% less and more volume (steps of 0.02 in ln V), and the shape and atoms relaxed, in the same magnetic order, the pressure changes by +4.50 and −4.10 GPa, which is a bulk modulus of 215 GPa.", "The integral of the spin density's size, which is 2.11 μB per atom, changes by −1.00% when squeezed and by +0.95% when stretched, so d ln m/d ln V is 0.49. The net moment changes by −0.015 and +0.014 μB per formula unit.", "The remaining notes are on the crystal's structure and ground state.", "The crystal lies 60 meV per atom above another structure of this formula, one from the Materials Project in space group Im-3m.", "Another structure of this formula, a measured one (COD 9010968) in space group Fm-3m, lies 54 meV per atom below the crystal."]}, "run_times": {"this_property": ["r²SCAN relaxation in a fixed cell, 3 runs (20 atoms, 500 k-points, spin-polarised): from 44 s (1 step) to 69 s (3 steps) on 16 vCPUs (AMD EPYC), summing to 2.7 min."]}}